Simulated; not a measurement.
{"formula": "Ba2Ca4Rh", "space_group": "I4/mmm", "property": "plasma frequency and Fermi velocity", "method": {"name": "r²SCAN", "program": "The DFT code and BoltzTraP2 26.3.1", "known_error": "In our tests on 28 metals, its plasma frequencies missed the measured ones by 13% in the median and were mostly too high, most of all in the magnets Fe and FeSn, at 1.7 and 2.6 times the measured."}, "notes": ["BoltzTraP2 interpolated the bands from 161 irreducible k-points. The sums over the Fermi surface are at 300 K, without spin–orbit coupling. The plasma frequency is Drude's, unscreened. All electrons are taken to have one mean free path λ, which isn't calculated. Correlations that make electrons heavier are left out.", "These are the figures of the magnetic order that is given, and can change much with that order.", "The remaining notes are on the crystal's structure and ground state.", "r²SCAN can give a metal moments that are too large, or that the real one lacks, and can choose the wrong order."], "structure": {"cell": {"a": 5.63, "c": 20.886}, "sites": [["Ba", "4e", 0, 0, 0.3301], ["Ca", "4c", 0, 0.5, 0], ["Ca", "4e", 0, 0, 0.1279], ["Rh", "2a", 0, 0, 0]], "relaxed_in": "r²SCAN", "starting_structure": "a calculated one from the Alexandria database"}, "values": {"plasma_frequency_eV": 1.86, "rms_fermi_velocity_1e5_m_per_s": 3.61, "resistivity_times_mean_free_path_1e-16_ohm_m2": 55.6, "lowest_plasma_frequency_eV": 1.68, "highest_plasma_frequency_eV": 1.94, "resistivity_times_mean_free_path_along_best_axis_1e-16_ohm_m2": 52.0, "resistivity_times_mean_free_path_along_worst_axis_1e-16_ohm_m2": 64.5, "spin_polarisation_of_current_percent": -66}, "ground_state": {"method": "r²SCAN", "program": "dft", "energy_above_hull_meV_per_atom": 82, "magnetic_order": "ferromagnetic"}, "notes_on_the_results": {"notes": ["The plasma frequency is 1.94 eV in the ab plane and 1.68 along c, with a root mean square of 1.86.", "The resistivity times λ is 52.0 × 10⁻¹⁶ Ω m² in the ab plane and 64.5 along c, with a harmonic mean of 55.6.", "The mean plasma frequency is 0.77 eV for the majority spin and 1.69 eV for the minority spin, which add in squares. In these sums the two spins have 0.15 and 0.33 states per eV and atom, with root-mean-square velocities of 2.67 and 3.97 × 10⁵ m/s. With one relaxation time, the current's spin polarisation is 66%, in favour of the minority spin."]}, "run_times": {"this_property": ["r²SCAN single point with band energies, 5 runs (7 atoms, 392 k-points, spin-polarised): from 21 s (bands at 30 k-points) to 43 s (bands at 320 k-points) on 16 vCPUs, summing to 2.5 min.", "BoltzTraP2, band interpolation and Boltzmann transport, 3 runs (7 atoms): from 3 s (12 bands, 30 irreducible k-points) to 4 s (13 bands, 161 irreducible k-points) on 4 vCPUs (Intel Xeon), summing to 10 s.", "Together these used 41 vCPU-minutes."]}}